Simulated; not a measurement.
{"formula": "Bi2Te", "space_group": "P-3m1", "property": "electron–phonon coupling and superconductivity", "method": {"name": "An attempt at harmonic phonons and their coupling to the electrons by linear response in r²SCAN, without spin–orbit coupling", "program": "dft", "known_error": "In our tests on 39 superconductors it gave 0.3 to 5.5 times the measured transition temperature, and typically 1.3 times, on 20 its λ was typically 1.5 times the value inferred from experiment, and a few metals that hardly superconduct, or don't, got transitions of up to 12 K."}, "notes": ["The run wasn't on the structure given, but on the one to which it relaxes again in r²SCAN without dispersion forces."], "caution": "The crystal's structure or ground state is in some doubt; see the notes after the results.", "structure": {"cell": {"a": 4.466, "c": 18.233}, "sites": [["Bi", "2c", 0, 0, 0.3412], ["Bi", "2d", "1/3", "2/3", 0.1091], ["Bi", "2d", "1/3", "2/3", 0.4308], ["Te", "1a", 0, 0, 0], ["Te", "2d", "1/3", "2/3", 0.7984]], "relaxed_in": "r²SCAN+rVV10", "starting_structure": "a calculated one from the Alexandria database"}, "values": {"electron_phonon_coupling_lambda": null, "superconducting_temperature_K": null}, "ground_state": {"method": "r²SCAN+rVV10", "program": "dft", "energy_above_hull_meV_per_atom": 5, "magnetic_order": "none"}, "notes_on_the_results": {"notes": ["No value is given. On its mesh of k-points, and without spin–orbit coupling, r²SCAN gives it a gap of about 0.2 eV, so the linear response wasn't started. The crystal may be a semiconductor, or a semimetal whose small pockets that mesh misses.", "The remaining notes are on the crystal's structure and ground state.", "The ground state's bands, in r²SCAN+rVV10, touch or overlap only slightly, and that functional can close a real gap."]}, "run_times": {"this_property": ["r²SCAN single point (9 atoms, 36 k-points): 4 s on 4 vCPUs (Intel Xeon 6975P-C).", "r²SCAN relaxation, 2 runs (9 atoms): 16 s (98 k-points, 8 steps) and 23 s (144 k-points, 6 steps) on 4 vCPUs.", "Together these used 2.9 vCPU-minutes."]}}